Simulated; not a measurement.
{"series": "Exchange of I in HfI4 with a co-reactant, in the gas", "what_changes": "the co-reactant", "about": "These values are gathered from the members' own records, and the series may have further members that aren't given here. A pair of members is compared in the methods that have both. The methods disagree on it if two put it in opposite orders, each by more than any stated margin, and it's otherwise too close to tell if one is within that margin. Signs are counted likewise. A percentage is null where the mean size is within the margin. Agreement between methods doesn't show that they're right.", "quantities": [{"quantity": "the reaction's enthalpy at 298 K, in kJ/mol", "methods_and_checks": ["Single points, in Gaussian bases, on PBE0-D3(BJ) structures, with shared vibrational and spin–orbit terms. CCSD(T) is in a triple-zeta basis, with MP2's correction to quadruple zeta. A member may never have been made. The check that follows covers only the members that are marked as within it. On 30 measured exchange enthalpies (nearly all the mean, per ligand, of replacing all of a centre's halides, methyls or hydrides with HF or water), ωB97M-V is off by a mean of 5 kJ/mol (11%), and passes the marks that were set beforehand."], "members": [{"member": "HF, which leaves F on the centre and gives H–I", "note": "It's within the check.", "ωB97M-V": -41.2, "PBE0-D3(BJ)": -27.1, "r²SCAN-D4": -42.1, "ωB97M(2)": -26.5, "CCSD(T)": -32.3}, {"member": "NH3, which leaves NH2 on the centre and gives H–I", "ωB97M-V": 52.9, "PBE0-D3(BJ)": 63.6, "r²SCAN-D4": 58.3, "ωB97M(2)": 66.2, "CCSD(T)": 62.8}, {"member": "H2O, which leaves OH on the centre and gives H–I", "ωB97M-V": -11.2, "PBE0-D3(BJ)": 4.0, "r²SCAN-D4": -5.9, "ωB97M(2)": 2.7, "CCSD(T)": -3.4}, {"member": "H2S, which leaves SH on the centre and gives H–I", "ωB97M-V": 48.4, "PBE0-D3(BJ)": 50.0, "r²SCAN-D4": 47.8, "ωB97M(2)": 55.9, "CCSD(T)": 54.6}], "agreement": {"margin": 4.0, "all methods": {"on_each_member's_sign": {"agree": 3, "disagree": 0, "too_close_to_tell": 1}, "on_each_pair's_order": {"agree": 6, "disagree": 0}}, "PBE0-D3(BJ) against ωB97M-V": {"on_each_member's_sign": {"agree": 3, "disagree": 0, "too_close_to_tell": 1}, "on_each_pair's_order": {"agree": 6, "disagree": 0}, "mean_difference": 10.4, "mean_absolute_difference_as_percent_of_the_mean_size": 27.1, "mean_absolute_difference_in_changes_between_members_as_percent_of_their_mean_size": 12.9}, "r²SCAN-D4 against ωB97M-V": {"on_each_member's_sign": {"agree": 4, "disagree": 0}, "on_each_pair's_order": {"agree": 6, "disagree": 0}, "mean_difference": 2.3, "mean_absolute_difference_as_percent_of_the_mean_size": 7.9, "mean_absolute_difference_in_changes_between_members_as_percent_of_their_mean_size": 7.3}, "ωB97M(2) against ωB97M-V": {"on_each_member's_sign": {"agree": 3, "disagree": 0, "too_close_to_tell": 1}, "on_each_pair's_order": {"agree": 6, "disagree": 0}, "mean_difference": 12.4, "mean_absolute_difference_as_percent_of_the_mean_size": 32.1, "mean_absolute_difference_in_changes_between_members_as_percent_of_their_mean_size": 6.5}, "CCSD(T) against ωB97M-V": {"on_each_member's_sign": {"agree": 3, "disagree": 0, "too_close_to_tell": 1}, "on_each_pair's_order": {"agree": 6, "disagree": 0}, "mean_difference": 8.2, "mean_absolute_difference_as_percent_of_the_mean_size": 21.3, "mean_absolute_difference_in_changes_between_members_as_percent_of_their_mean_size": 3.6}}}, {"quantity": "the saddle point's enthalpy over the separate reactants at 298 K, in kJ/mol", "methods_and_checks": ["Single points, in Gaussian bases, on PBE0-D3(BJ) structures, with shared vibrational and spin–orbit terms. CCSD(T) is in a triple-zeta basis, with MP2's correction to quadruple zeta. A member may never have been made. The check that follows covers only the members that are marked as within it. A check on 9 measured activation energies (of β-hydride elimination from alkyls of B, Al and Ga, and of the decay of SiH4, Si2H6 and GeH4) missed its marks, as only 5 gave a saddle in PBE0. With ωB97M-V added for such saddles, 9 of the same cases give one, and ωB97M-V is off by a mean of 10 kJ/mol (6.3%), and most on Si2H6, whose saddle lies under its products. Its changes between like molecules are 83% off, and too few are clear for a verdict. Any complex of the two reactants isn't calculated here. Where a Lewis acid meets a base such as NH3 or H2O, the barrier from their complex can be higher by 100 kJ/mol or more."], "members": [{"member": "HF, which leaves F on the centre and gives H–I", "ωB97M-V": 5.7, "PBE0-D3(BJ)": 5.4, "r²SCAN-D4": -5.7, "ωB97M(2)": 15.7, "CCSD(T)": 14.7}, {"member": "NH3, which leaves NH2 on the centre and gives H–I", "ωB97M-V": 69.9, "PBE0-D3(BJ)": 58.8, "r²SCAN-D4": 53.7, "ωB97M(2)": 78.3, "CCSD(T)": 74.7}, {"member": "H2O, which leaves OH on the centre and gives H–I", "ωB97M-V": 16.3, "PBE0-D3(BJ)": 16.6, "r²SCAN-D4": 10.2, "ωB97M(2)": 26.3, "CCSD(T)": 23.1}, {"member": "H2S, which leaves SH on the centre and gives H–I", "ωB97M-V": 69.0, "PBE0-D3(BJ)": 50.6, "r²SCAN-D4": 54.1, "ωB97M(2)": 74.3, "CCSD(T)": 72.3}], "agreement": {"margin": 4.0, "all methods": {"on_each_member's_sign": {"agree": 3, "disagree": 1}, "on_each_pair's_order": {"agree": 5, "disagree": 0, "too_close_to_tell": 1}}, "PBE0-D3(BJ) against ωB97M-V": {"on_each_member's_sign": {"agree": 4, "disagree": 0}, "on_each_pair's_order": {"agree": 5, "disagree": 0, "too_close_to_tell": 1}, "mean_difference": -7.38, "mean_absolute_difference_as_percent_of_the_mean_size": 18.7, "mean_absolute_difference_in_changes_between_members_as_percent_of_their_mean_size": 27.3}, "r²SCAN-D4 against ωB97M-V": {"on_each_member's_sign": {"agree": 3, "disagree": 1}, "on_each_pair's_order": {"agree": 5, "disagree": 0, "too_close_to_tell": 1}, "mean_difference": -12.2, "mean_absolute_difference_as_percent_of_the_mean_size": 30.2, "mean_absolute_difference_in_changes_between_members_as_percent_of_their_mean_size": 13.8}, "ωB97M(2) against ωB97M-V": {"on_each_member's_sign": {"agree": 4, "disagree": 0}, "on_each_pair's_order": {"agree": 5, "disagree": 0, "too_close_to_tell": 1}, "mean_difference": 8.42, "mean_absolute_difference_as_percent_of_the_mean_size": 20.9, "mean_absolute_difference_in_changes_between_members_as_percent_of_their_mean_size": 6.4}, "CCSD(T) against ωB97M-V": {"on_each_member's_sign": {"agree": 4, "disagree": 0}, "on_each_pair's_order": {"agree": 5, "disagree": 0, "too_close_to_tell": 1}, "mean_difference": 5.97, "mean_absolute_difference_as_percent_of_the_mean_size": 14.9, "mean_absolute_difference_in_changes_between_members_as_percent_of_their_mean_size": 7.8}}}]}